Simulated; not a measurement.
{"series": "Core levels of the products of the adsorption of the compounds MF3 on bare amorphous InGaZnO₄", "what_changes": "the central atom M", "about": "These values are gathered from the members' own records, and the series may have further members that aren't given here. A pair of members is compared in the methods that have both. The methods disagree on it if two put it in opposite orders, each by more than any stated margin, and it's otherwise too close to tell if one is within that margin. Signs are counted likewise. A percentage is null where the mean size is within the margin. Agreement between methods doesn't show that they're right.", "quantities": [{"quantity": "F 1s binding energy from the clean face's vacuum level, in eV", "methods_and_checks": ["Plane-wave PAW DFT in VASP 6.6.1, as the difference of total energies with and without a core hole, corrected on a surface for the hole's periodic images. Each functional takes the same structure, which r²SCAN+rVV10 in our DFT code relaxed, mostly from a learned potential's proposal. Each element's binding energies are tied to one measured line, so the functionals' agreement on their size shows little, and it's their changes between members that test them. The runs have a frozen core, and on our test molecules r²SCAN's 2p shifts of Al, Si, P and S were on average 6 to 7% larger than all-electron PySCF's, by up to 0.6 eV, and some metals' were off by as large a share or more. A small shift whose initial- and final-state parts nearly cancel can be off by a larger one. A member with unlike atoms of an element gives the sort that its note names. Unless the quantity names an element, that atom can be of another element from one member to the next, as the one that binds comes first. Outside metals each face has its own zero, its vacuum level, so a change of binding energy between faces includes that of their potentials, and spectra wouldn't show it as it stands. Members can differ in their site and coverage, and their own records have the known errors."], "members": [{"member": "NF3", "note": "1s of F, bonded to Ga of the surface; the mean of 1 at 689.97 and 1 at 690.17 in r²SCAN; its sort is unchecked against measurements", "r²SCAN": 690.07, "HSE06": 690.05, "PBEsol": 689.99}, {"member": "ClF3", "note": "1s of F, bonded to 2 Zn of the surface; its sort is unchecked against measurements", "r²SCAN": 689.81, "HSE06": 689.76, "PBEsol": 689.78}], "agreement": {"margin": 0.1, "all methods": {"on_each_member's_sign": {"agree": 2, "disagree": 0}, "on_each_pair's_order": {"agree": 1, "disagree": 0}}, "HSE06 against r²SCAN": {"on_each_member's_sign": {"agree": 2, "disagree": 0}, "on_each_pair's_order": {"agree": 1, "disagree": 0}, "mean_difference": -0.035, "mean_absolute_difference_as_percent_of_the_mean_size": 0.0, "mean_absolute_difference_in_changes_between_members_as_percent_of_their_mean_size": 11.5}, "PBEsol against r²SCAN": {"on_each_member's_sign": {"agree": 2, "disagree": 0}, "on_each_pair's_order": {"agree": 1, "disagree": 0}, "mean_difference": -0.055, "mean_absolute_difference_as_percent_of_the_mean_size": 0.0, "mean_absolute_difference_in_changes_between_members_as_percent_of_their_mean_size": 19.2}}}, {"quantity": "shift from the substrate's own line, of a surface atom that the species has changed, in eV", "methods_and_checks": ["Plane-wave PAW DFT in VASP 6.6.1, as the difference of total energies with and without a core hole, corrected on a surface for the hole's periodic images. Each functional takes the same structure, which r²SCAN+rVV10 in our DFT code relaxed, mostly from a learned potential's proposal. Each element's binding energies are tied to one measured line, so the functionals' agreement on their size shows little, and it's their changes between members that test them. The runs have a frozen core, and on our test molecules r²SCAN's 2p shifts of Al, Si, P and S were on average 6 to 7% larger than all-electron PySCF's, by up to 0.6 eV, and some metals' were off by as large a share or more. A small shift whose initial- and final-state parts nearly cancel can be off by a larger one. A member with unlike atoms of an element gives the sort that its note names. Unless the quantity names an element, that atom can be of another element from one member to the next, as the one that binds comes first. Outside metals each face has its own zero, its vacuum level, so a change of binding energy between faces includes that of their potentials, and spectra wouldn't show it as it stands. Members can differ in their site and coverage, and their own records have the known errors."], "members": [{"member": "NF3", "note": "1s of surface O bonded to 3 Zn, and to N of the species; its own record has a doubt; its sort is unchecked against measurements. Its energy was slow to settle, probably as electrons drifted into a level that the hole pulls down, so every functional's value may include some or all of that transfer.", "r²SCAN": 1.63, "HSE06": 1.69, "PBEsol": 1.65}, {"member": "ClF3", "note": "2p3/2 of surface Zn bonded to 3 O, and to F of the species; its sort is unchecked against measurements", "r²SCAN": 0.23, "HSE06": 0.25, "PBEsol": 0.23}], "agreement": {"margin": 0.1, "all methods": {"on_each_member's_sign": {"agree": 2, "disagree": 0}, "on_each_pair's_order": {"agree": 1, "disagree": 0}}, "HSE06 against r²SCAN": {"on_each_member's_sign": {"agree": 2, "disagree": 0}, "on_each_pair's_order": {"agree": 1, "disagree": 0}, "mean_difference": 0.04, "mean_absolute_difference_as_percent_of_the_mean_size": 4.3, "mean_absolute_difference_in_changes_between_members_as_percent_of_their_mean_size": 2.9}, "PBEsol against r²SCAN": {"on_each_member's_sign": {"agree": 2, "disagree": 0}, "on_each_pair's_order": {"agree": 1, "disagree": 0}, "mean_difference": 0.01, "mean_absolute_difference_as_percent_of_the_mean_size": 1.1, "mean_absolute_difference_in_changes_between_members_as_percent_of_their_mean_size": 1.4}}}]}